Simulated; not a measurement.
{"formula": "Bi6MnSe10", "space_group": "R-3m", "property": "orbital make-up of the electronic states", "method": {"name": "r²SCAN+rVV10, with Löwdin's projections of the states", "program": "our DFT code", "known_error": "In our tests on 61 crystals, our DFT code and VASP agreed within 0.05 eV on a centre and 1 point on a share nine times in ten, but another choice of orbitals often changes a share by 10 to 60% of itself, and typically moves a centre by 0.1 eV, or by 0.3 for an early metal's d and 0.7 for a metal's p."}, "notes": ["Our DFT code projects the states on free atoms' orbitals, made orthogonal by Löwdin's method, and our own script averages over energy, so counts and shares are approximate.", "A shell's centre is the mean energy of the middle 80% of its filled states, over all its element's atoms, and its marks are the means around their 10% and 90% points. Its count includes its share of the bonds, so a formally empty shell has one too.", "Energies are from the valence-band top, and states are counted down to −12 eV, or −17 for Bi 6s, Bi 6p and Se 4p. A shell may have gaps between its marks, so its centre is a mean and needn't be a level. Weight in a distant band can pull a mark far out, and the centre too.", "The shares of the highest filled and the lowest empty state are means over any states that are degenerate with them. Those within 0.3 eV can differ, since a flatter band nearby can outweigh that state.", "The rest of the states lies in shells that aren't named, such as most elements' outer s, or in no orbital, as between the atoms. Most metals' empty p shells aren't projected on, so their neighbours' counts and shares take in part of that weight.", "These states are calculated without spin–orbit coupling, which would split Bi 6p and Se 4p, and could mix or swap the make-up of the band edges.", "The remaining notes are on the crystal's structure and ground state.", "The ground state leaves out spin–orbit coupling, which may narrow or close its gap.", "Without spin–orbit coupling, the gap in r²SCAN+rVV10 of a compound of Pb, Bi or Po can be far wider than the real one, as it is in PbTe and Bi₂Te₃.", "r²SCAN+rVV10 can choose the wrong magnetic order, or give one to a crystal that really has none."], "caution": "The crystal's structure or ground state is in some doubt; see the notes after the results.", "values": {"filled_shells": {"Bi 6s": {"electrons_per_atom": 2.0, "centre_eV": -10.53, "lower_mark_eV": -13.9, "upper_mark_eV": -3.9}, "Bi 6p": {"electrons_per_atom": 2.3, "centre_eV": null, "lower_mark_eV": null, "upper_mark_eV": -2.0}, "Mn 3d": {"electrons_per_atom": 5.3, "centre_eV": -3.14, "lower_mark_eV": -4.2, "upper_mark_eV": -1.5}, "Se 4p": {"electrons_per_atom": 4.6, "centre_eV": -2.57, "lower_mark_eV": -5.2, "upper_mark_eV": -0.8}}, "shares_within_0.3_eV_of_the_valence_band_top_percent": {"Se 4p": 76, "Mn 3d": 10, "Bi 6s": 9, "Bi 6p": 3, "the rest": 2}, "shares_within_0.3_eV_of_the_conduction_band_bottom_percent": {"Bi 6p": 65, "Se 4p": 14, "Bi 6s": 2, "the rest": 20}, "shares_of_the_highest_filled_state_percent": {"Se 4p": 83, "Bi 6s": 13, "the rest": 3}, "shares_of_the_lowest_empty_state_percent": {"Bi 6p": 70, "Se 4p": 4, "Bi 6s": 1, "the rest": 24}, "other_spins_edge_below_the_valence_band_top_eV": 0.02, "other_spins_edge_above_the_conduction_band_bottom_eV": 0.01, "top_and_bottom_have_opposite_spins": true}, "structure": {"cell": {"a": 4.109, "c": 97.428}, "sites": [["Bi", "6c", 0, 0, 0.2372], ["Bi", "6c", 0, 0, 0.2983], ["Bi", "6c", 0, 0, 0.4694], ["Mn", "3a", 0, 0, 0], ["Se", "6c", 0, 0, 0.051], ["Se", "6c", 0, 0, 0.1161], ["Se", "6c", 0, 0, 0.1811], ["Se", "6c", 0, 0, 0.3478], ["Se", "6c", 0, 0, 0.4133]], "relaxed_in": "r²SCAN+rVV10", "starting_structure": "a guess, made by putting other elements into another crystal's structure, and relaxing or resizing it with learned potentials"}, "ground_state": {"method": "r²SCAN+rVV10", "program": "our DFT code", "energy_above_hull_meV_per_atom": 8, "magnetic_order": "ferromagnetic", "kind_of_order_is_decided_in_this_method": false}, "notes_on_the_results": {"notes": ["Part of Bi 6p lies far down, among the s bands, which pull its lower mark down to −11.1 eV, and can pull its centre too, which comes out at −4.12 eV, so neither is given as a value.", "The remaining notes are on the crystal's structure and ground state.", "The magnetic order is undecided, since the lowest states are too close to rank with confidence.", "A further run with spin–orbit coupling ended with markedly other moments than the ground state's, which may or may not be the coupling's doing."]}, "run_times": {"this_property": ["Our DFT code, r²SCAN+rVV10 single point with density of states (17 atoms, 8×8×8 k-mesh, 16×16×16 k-mesh for the density of states, spin-polarised): 8.7 min on 16 vCPUs (AMD EPYC)."]}}